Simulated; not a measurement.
{"formula": "Ba2HfO4", "space_group": "Pbam", "property": "a calculation that gave no result", "of": {"calculation": "a search for hops corrected by DFT", "settings": {"ion": "Ba", "by": "interstitial", "directions": 1}}, "method": {"name": "a search for hops corrected by DFT, for the crystal as relaxed in r²SCAN", "program": "UPET 0.3.1, and the DFT code"}, "notes": ["The remaining notes are on the crystal's structure and ground state.", "The gap in r²SCAN is typically 20 to 30% too narrow, by our tests."], "caution": "The crystal's structure or ground state is in some doubt; see the notes after the results.", "structure": {"cell": {"a": 6.434, "b": 10.695, "c": 3.423}, "sites": [["Ba", "4g", 0.0623, 0.3229, 0], ["Hf", "2b", 0, 0, 0.5], ["O", "4g", 0.1966, 0.0477, 0], ["O", "4h", 0.1274, 0.8236, 0.5]], "relaxed_in": "r²SCAN", "starting_structure": "a guess, made by putting other elements into a known structure and scaling its cell"}, "ground_state": {"method": "r²SCAN", "program": "dft", "energy_above_hull_meV_per_atom": 143, "magnetic_order": "none"}, "notes_on_the_results": {"notes": ["No barrier is given for interstitial Ba, since DFT didn't settle the saddle in 10 steps from the learned potential's structure. The search ran in the learned potential PET-OMat, in a supercell of 56 atoms that repeats every 9.4 Å, with the crystal's lattice held. The interstitial is made by adding Ba²⁺, against a uniform background charge. As the potential relaxes it in this supercell, without DFT, the interstitial is at (0.26, 0.07, 0.50), with 5 O at 2.50 to 2.71 Å, 1 Hf at 2.93 Å and 6 Ba at 3.16 to 3.56 Å (1 atom of Hf has moved 1.1 Å). Energies are counted from the interstitial's lowest form, and the potential's values, in the same supercell, are in brackets. Those values, all of the potential's other figures below and the lengths of the hops come from structures that the potential relaxed and DFT didn't. The hops calculated in r²SCAN are one in which 2 atoms move together, by 3.43 and 2.80 Å, with its saddle at 0.30 eV (1.02); one in which 2 atoms move together, by 3.43 and 3.36 Å, at 0.49 eV (1.11). DFT's steps broke off before they had settled the saddle at 0.49 eV, so that energy is only the last step's, and is no result. The potential's own energies, on structures that it relaxed and DFT didn't, give 1.02 eV in this supercell. Taken as they stand, DFT's give a path in the ac plane at 0.30 eV. That figure comes from a run that broke down, so it is no result. Within one search, any second potential only recalculates the energies, with no atom moved, and its figures aren't given here.", "The remaining notes are on the crystal's structure and ground state.", "The crystal lies 143 meV per atom above another structure of this formula, one from the Materials Project in space group I4/mmm."]}, "run_times": {"this_calculation": ["The learned potential PET-MAD, relaxations and nudged elastic bands for an interstitial's hops, then single points of the smaller cell in PET-OMat (57 atoms, at least 28 paths, minima and saddles relaxed again with 225 atoms): 4.2 h on 16 vCPUs (AMD EPYC).", "The learned potential PET-OMat, relaxations and nudged elastic bands for an interstitial's hops, then single points of the smaller cell in PET-MAD (57 atoms, at least 15 paths, minima and saddles relaxed again with 225 atoms): 2.4 h on 16 vCPUs (Intel Xeon).", "The learned potential PET-OMat, finite-difference Hessian to precondition DFT's steps, 3 runs (57 atoms): 30 to 41 s each on 4 vCPUs (AMD EPYC), summing to 1.7 min.", "r²SCAN single point, 23 runs (57 atoms, 1 k-point, charged cell): 15 to 22 s each on 4 vCPUs (AMD EPYC), summing to 7.4 min.", "Together these used 106 vCPU-hours."]}}